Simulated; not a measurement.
{"what": "The passage of one Sb atom through monolayer 1T-PtS₂ with no defect.", "series": ["Metals through monolayer 1T-PtS₂ with no defect (the metal changes)", "Sb through openings in monolayer 1T-PtS₂ (the opening changes)", "Sb through sheets with no defect (the sheet changes)"], "method": "Plane-wave PAW DFT in our DFT code, with a smooth cutoff about 570 eV, Gaussian smearing of 0.01 eV, a dipole correction and a search for lower electronic states at each minimum and top. Structures, and every value that names no other method, are from r²SCAN+rVV10 on Γ alone, at its own lattice constant. The values of HSE06+rVV10, rev-vdW-DF2, RPBE are single points at those structures, and not their own minima or saddles. HSE06's rVV10 has our DFT code's own fitted damping. RPBE has no dispersion. Each value under energies includes the change that r²SCAN+rVV10 gave on a Γ-centred 3×3 k-mesh. The periodic cell is neutral, with one guest, and the sheet free-standing, with no substrate, metal film or field. Energies are static, with no zero-point or thermal terms, and with collinear spin and no spin–orbit coupling.", "search": "The learned potential PET-MAD-S 1.6 proposed the structures: it dropped the atom on up to ten spots of each face (or of one, where they're alike) and put it at 16 random places in the sheet, all within 2.4 Å of the cell's middle, and relaxed 3 ways through, of which 1 had its minima relaxed in DFT. The minima and tops given here were then relaxed in r²SCAN+rVV10, with every atom free and the cell fixed, the tops by a climbing elastic band. The atom was also dropped on any of the usual sites that those lacked in r²SCAN+rVV10 itself. The path is the lowest over all those hops, which may be joined through copies by symmetry. Hops that looked far lower than the highest weren't climbed. No path was tried on which the atom stays behind in place of one of the sheet's, so a lower route may exist.", "lab_check": "The barriers are unchecked, as we found no measured one for a metal's passage through a known opening. Against related measurements, mostly on supported sheets or bulk crystals, r²SCAN+rVV10 missed two of our marks. Taking a top under the free atom's energy plus 0.3 eV as passable, it gave 4 of 5 reported outcomes (3 of them inferred with DFT's help), but not the only one that was blocked, Au at bilayer silica. For K on graphene it gave a binding 46% (0.46 eV) stronger, and a height just over 7% lower, than those on graphite, against marks of 25% and 7%. It met our marks on 6 bond lengths in graphene's holes (1.2% off on average; 4 are EXAFS fits of N-doped carbon powders) and on adatoms' sites and magnetism (5 of 6 right, but not Co's site).", "known_errors": "The search can miss a lower path or minimum. A second one, with other random starts and twice the effort, moved 5 of 58 random cases' barriers by over 0.1 eV: one down by 0.4 eV (53%), and four up by 8 to 14%. Another learned potential led DFT to a barrier over 0.1 eV lower in 2 of 27 (by 4 to 5%), and to such a deeper minimum in 1 of 28 (by 7% of its binding). Cells about twice as large moved 10 barriers by 0.05 eV on average (1.5% of their mean, but 45% of the smallest), and their binding energies by up to 7%, though the cases that depend most on the k-mesh weren't among them. In 4 cases VASP, on the same structures, differed by up to 0.02 eV in the barrier (at most 8%) and up to 0.13 eV in the binding energy (29% of that one).", "definitions": "A minimum counts if the guest has pulled none of the sheet's atoms from its place, or else only where no other was found. A landing is the lowest such one that an atom dropped from that side relaxed into, which can lie within the sheet, or at which the proposed paths stopped at over 1.8 Å from the middle on that side, if the way from there has the same top. A barrier is the path's top over that landing, so it leaves out the energy to get away again afterwards. The binding energy is the free atom's and the empty sheet's, less that of the deepest minimum that counts, which needn't lie on the path. A height is over the sheet's middle plane, as that lies about the atom. The solid metal is rhombohedral Sb.", "doubts": ["Some of these results are doubtful; see the notes after them."], "empty_sheet": {"cell": "Pt16S32", "unstrained_lattice_constant_A": 3.524, "faces_are_alike": true, "widest_straight_channel_radius_to_the_nuclei_A": 1.16, "cell_moment_muB": {"r²SCAN+rVV10": 0.0, "HSE06+rVV10": 0.0, "rev-vdW-DF2": 0.0, "RPBE": 0.0}, "highest_filled_and_lowest_empty_level_from_the_upper_vacuum_eV": {"r²SCAN+rVV10": [-6.82, -4.58], "HSE06+rVV10": [-7.11, -4.36]}}, "free_atom_moment_muB": {"r²SCAN+rVV10": 3.0, "HSE06+rVV10": 3.0, "rev-vdW-DF2": 3.0, "RPBE": 3.0}, "energies": {"barrier_from_above_eV": {"r²SCAN+rVV10": 3.01, "HSE06+rVV10": 3.06, "rev-vdW-DF2": 2.87, "RPBE": 2.84}, "binding_energy_eV": {"r²SCAN+rVV10": 0.94, "HSE06+rVV10": 1.09, "rev-vdW-DF2": 1.13, "RPBE": 0.27}, "top_over_the_free_atom_eV": {"r²SCAN+rVV10": 2.07, "HSE06+rVV10": 1.97, "rev-vdW-DF2": 1.74, "RPBE": 2.57}, "deepest_minimum_over_the_solid_metal_eV": {"r²SCAN+rVV10": 1.85}, "top_over_the_solid_metal_eV": {"r²SCAN+rVV10": 4.86}}, "agreement": {"barrier_from_above": "The 4 functionals span 0.22 eV (7% of r²SCAN+rVV10's value), and agree on the sign.", "binding_energy": "The 4 functionals span 0.86 eV (91% of r²SCAN+rVV10's value), and agree on the sign.", "top_over_the_free_atom": "The 4 functionals span 0.83 eV (40% of r²SCAN+rVV10's value), and agree on the sign."}, "rates": {"about": "log₁₀ of the passages a second of an atom at the upper landing, by Arrhenius's law with an assumed, and not calculated, attempt frequency of 10¹³ per second. It leaves out getting away on the far side, and the atom's leaving by easier ways.", "at_100_C": {"r²SCAN+rVV10": -27.7, "HSE06+rVV10": -28.3, "rev-vdW-DF2": -25.8, "RPBE": -25.4, "spread_in_decades": 3.0}, "at_400_C": {"r²SCAN+rVV10": -9.5, "HSE06+rVV10": -9.9, "rev-vdW-DF2": -8.5, "RPBE": -8.3, "spread_in_decades": 1.6}}, "landing_from_above": {"height_A": 2.43, "nearest_neighbours_A": {"S": [2.4], "Pt": [2.61]}, "guest_hirshfeld_moment_muB": 0.52, "guest_bader_charge_e": 0.83, "sheet_bonds_opened": ["Pt–S from 2.39 to 3.47 Å"], "largest_move_of_a_sheet_atom_A": 0.97, "cell_moment_muB": {"r²SCAN+rVV10": 1.0, "HSE06+rVV10": 1.0, "rev-vdW-DF2": 1.0, "RPBE": 1.0}, "highest_filled_and_lowest_empty_level_from_the_upper_vacuum_eV": {"r²SCAN+rVV10": [-5.62, -4.95], "HSE06+rVV10": [-5.82, -4.78]}}, "top_of_the_path": {"height_A": -0.89, "nearest_neighbours_A": {"S": [2.3], "Pt": [2.44, 2.54, 2.82]}, "guest_hirshfeld_moment_muB": 0.03, "guest_bader_charge_e": 1.26, "sheet_bonds_opened": ["Pt–S from 2.39 to 4.01 Å", "Pt–S from 2.39 to 3.71 Å", "Pt–S from 2.39 to 4.18 Å"], "largest_move_of_a_sheet_atom_A": 1.88, "cell_moment_muB": {"r²SCAN+rVV10": 1.0, "HSE06+rVV10": 1.0, "rev-vdW-DF2": 1.0, "RPBE": 1.0}, "highest_filled_and_lowest_empty_level_from_the_upper_vacuum_eV": {"r²SCAN+rVV10": [-5.82, -5.41], "HSE06+rVV10": [-6.24, -5.27]}, "energy_of_bending_the_sheet_alone_eV": 7.32}, "path": {"about": "From above to below, in r²SCAN+rVV10, without the finer mesh. Energies count from the landing from above, and the images' include the smearing's entropy.", "steps": [{"minimum_eV": 0.0, "height_A": 2.43, "nearest_neighbours_A": {"S": [2.4], "Pt": [2.61]}}, {"hop": "not climbed, as it looked far lower than the highest"}, {"minimum_eV": 0.35, "height_A": 2.91, "nearest_neighbours_A": {"S": [2.47, 2.48, 2.48]}}, {"hop": "climbed", "top_eV": 2.76, "images_height_A": [2.91, 2.16, 1.84, 0.76, 0.69, 0.74, 0.18, -0.26], "images_eV": [0.35, 0.58, 0.65, 1.3, 2.34, 2.76, 2.5, 2.2], "images_cell_moment_muB": [1.0, 1.0, 1.0, 1.0, 1.0, 1.0, 1.0, 1.0]}, {"minimum_eV": 2.2, "height_A": -0.26, "nearest_neighbours_A": {"S": [2.36, 2.49], "Pt": [2.44, 2.55, 2.94]}}, {"hop": "climbed", "top_eV": 2.94, "images_height_A": [-0.26, -0.55, -0.89, -1.22, -1.58, -1.92], "images_eV": [2.2, 2.41, 2.94, 2.11, 0.49, 0.16], "images_cell_moment_muB": [1.0, 1.0, 1.0, 1.0, 1.0, 1.0]}, {"minimum_eV": 0.16, "height_A": -1.92, "nearest_neighbours_A": {"S": [2.31], "Pt": [2.69, 2.69]}}, {"hop": "not climbed, as it looked far lower than the highest"}, {"minimum_eV": 0.0, "height_A": -2.43, "nearest_neighbours_A": {"S": [2.4], "Pt": [2.61]}}]}, "structures": {"about": "Cartesian positions in Å, from r²SCAN+rVV10, of the guest and of 24 of the sheet's atoms about its way.", "cell": [[14.094, 0.0, 0.0], [-7.047, 12.206, 0.0], [0.0, 0.0, 16.0]], "empty": ["Pt -0.88 1.53 0.00", "S 0.88 0.51 1.25", "S -0.88 -0.51 -1.25", "S -0.88 3.56 1.25", "S -2.64 2.54 -1.25", "Pt 2.64 -4.58 0.00", "Pt 0.88 -1.53 0.00", "S 2.64 -2.54 1.25", "S 0.88 -3.56 -1.25", "Pt 2.64 1.53 0.00", "S 4.40 0.51 1.25", "S 2.64 -0.51 -1.25", "Pt 0.88 4.58 0.00", "S 2.64 3.56 1.25", "S 0.88 2.54 -1.25", "Pt 4.40 -1.53 0.00", "S -4.40 -2.54 1.25", "Pt -4.40 1.53 0.00", "S -2.64 0.51 1.25", "S -4.40 -0.51 -1.25", "Pt -0.88 -4.58 0.00", "Pt -2.64 -1.53 0.00", "S -0.88 -2.54 1.25", "S -2.64 -3.56 -1.25"], "landing_from_above": ["Sb 0.88 -0.90 2.59", "Pt -0.88 1.60 0.14", "S 0.88 1.35 1.74", "S -0.77 -0.48 -1.02", "S -0.92 3.70 1.27", "S -2.61 2.46 -1.25", "Pt 2.65 -4.65 -0.11", "Pt 0.88 -1.71 0.11", "S 2.70 -2.72 1.27", "S 0.88 -3.73 -1.45", "Pt 2.64 1.60 0.14", "S 4.41 0.51 1.33", "S 2.54 -0.48 -1.02", "Pt 0.88 4.63 0.00", "S 2.69 3.70 1.27", "S 0.88 2.57 -1.16", "Pt 4.39 -1.53 0.05", "S -4.41 -2.56 1.24", "Pt -4.40 1.50 0.00", "S -2.65 0.51 1.33", "S -4.37 -0.53 -1.22", "Pt -0.88 -4.65 -0.11", "Pt -2.62 -1.53 0.05", "S -0.94 -2.72 1.27", "S -2.64 -3.53 -1.28"], "top_of_the_path": ["Sb -0.34 -0.51 -1.16", "Pt -0.82 1.61 0.15", "S 0.92 0.84 1.58", "S -2.02 -0.98 -2.66", "S -0.92 3.65 1.43", "S -2.59 2.57 -1.20", "Pt 2.66 -4.58 -0.07", "Pt 1.49 -2.05 -0.68", "S 2.72 -2.54 1.29", "S 0.85 -4.03 -1.68", "Pt 2.69 1.58 0.22", "S 4.48 0.54 1.43", "S 2.92 -0.34 -1.16", "Pt 0.89 4.62 0.19", "S 2.67 3.65 1.46", "S 0.96 2.62 -1.04", "Pt 4.51 -1.48 0.15", "S -4.29 -2.48 1.25", "Pt -4.40 1.54 -0.01", "S -2.65 0.40 1.09", "S -4.65 -0.45 -1.32", "Pt -0.91 -4.60 -0.20", "Pt -2.83 -1.57 -0.37", "S -0.89 -2.42 0.81", "S -2.80 -3.73 -1.41"]}, "notes_on_the_results": {"doubts": ["The finer k-mesh moved r²SCAN+rVV10's binding energy from 1.14 to 0.94 eV, so it probably depends on the cell's size too."]}, "run_times": ["relaxation with r²SCAN+rVV10 in our DFT code (3 atoms): 8 s on 8 vCPUs (AMD EPYC).", "starting structures, relaxed by the learned potential PET-MAD-S 1.6 (48 atoms): 29 s on 4 vCPUs (AMD EPYC).", "r²SCAN+rVV10 relaxations in our DFT code, with searches for lower electronic states, 11 runs (48 to 49 atoms): 41 to 511 s each on 16 vCPUs (AMD EPYC, AMD EPYC 9755, Intel Xeon).", "a search for resting places and paths, by the learned potential PET-MAD-S 1.6 (49 atoms): 770 s on 8 vCPUs (AMD EPYC).", "r²SCAN+rVV10 climbing elastic band in our DFT code, with a search for lower electronic states at its top, 2 runs (49 atoms): 749 to 1,562 s each on 16 vCPUs (Intel Xeon).", "single points in our DFT code, with searches for lower electronic states, by r²SCAN+rVV10, rev-vdW-DF2, RPBE, 4 runs (1 to 49 atoms): 105 to 685 s each on 16 vCPUs (AMD EPYC, Intel Xeon).", "HSE06+rVV10 single point in our DFT code, started from r²SCAN+rVV10's, with searches for lower electronic states, 2 runs (49 atoms): 534 to 629 s each on 16 vCPUs (AMD EPYC).", "single points in our DFT code, with searches for lower electronic states, by r²SCAN+rVV10 (48 atoms): 342 s on 16 vCPUs (AMD EPYC).", "HSE06+rVV10 single point in our DFT code, started from r²SCAN+rVV10's, with searches for lower electronic states (1 atoms): 12 s on one H200.", "HSE06+rVV10 single point in our DFT code, started from r²SCAN+rVV10's, with searches for lower electronic states (48 atoms): 26 s on one H100.", "r²SCAN+rVV10 relaxation of the solid metal in our DFT code (2 atoms): 22 s on 8 vCPUs (AMD EPYC)."]}